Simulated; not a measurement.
{"formula": "LaFe12B6", "space_group": "R-3m", "property": "surface energy and work function", "of": {"face": "(1 1 -2 0)", "terminations": ["3 Fe, with 2 Fe at 0.52 Å beneath it as cut", "LaFe2B2, with 3 Fe at 1.28 Å beneath it as cut"]}, "method": {"name": "r²SCAN on a slab", "program": "dft", "known_error": "In our r²SCAN tests on four faces of Fe and Ni, work functions were 0.25 to 1.0 eV too low, and Fe's mean surface energy matched measurement; other magnets' are untested."}, "notes": ["The slab was started in the crystal's magnetic order, and no other was tried at the face.", "The surface stress is rough: in our test on one face of a metal, it went from 0.8 to 1.9 N/m with the mesh and the thickness.", "The moments are sizes, for each element's outermost atoms, however deep those lie. Each is within a sphere whose radius is about 0.4 of its atom's shortest bond, so a change in that bond at the face changes the value by that alone.", "The cut breaks 26.2 Fe–Fe (2.48 to 2.62 Å), 19.1 Fe–B (2.06 to 2.22 Å), 19.1 La–Fe (3.13 to 3.31 Å) and 4.8 La–B (3.07 Å) bonds per nm², for the two new faces together.", "The slab's two sides differ, so its energy and stress are their means, and any pair of numbers is in the order of the terminations.", "The slab is bare and stoichiometric. A learned potential (PET-OMat) chose its cut and starting positions, from which r²SCAN relaxed it, with its middle held. A reconstruction may have been missed, and no other thickness was tried.", "The remaining notes are on the crystal's structure and ground state.", "r²SCAN puts the magnetic metals Cr, Fe and Co too low in energy beside many of their compounds, so one that has been made can seem unstable, most of all where that element is among its competing phases.", "r²SCAN can give a metal moments that are too large, or that the real one lacks, and can choose the wrong order."], "values": {"mean_surface_energy_J_per_m2": 2.34, "work_function_eV": [4.38, 3.46], "mean_tensile_surface_stress_averaged_over_directions_N_per_m": 1.2, "outer_atoms_move_out_from_slab_middle_A": [{"Fe": {"least": -0.14, "greatest": -0.04}}, {"Fe": -0.2, "B": -0.13, "La": 0.02}], "moment_within_spheres_of_topmost_atoms_μB": [{"Fe": 2.7}, {"Fe": 2.58}], "their_moment_within_spheres_in_the_crystal_μB": [{"Fe": {"least": 1.97, "greatest": 2.57}}, {"Fe": 2.57}]}, "structure": {"cell": {"a": 9.696, "c": 7.5}, "sites": [["La", "3a", 0, 0, 0], ["Fe", "18g", 0.3719, 0, 0.5], ["Fe", "18h", 0.0898, 0.9102, 0.3658], ["B", "18h", 0.1517, 0.8483, 0.6163]], "relaxed_in": "r²SCAN", "starting_structure": "a calculated one from the Materials Project", "slab": {"atoms": 57, "thickness_A": 14.5, "surface_cell": {"a": 6.13, "b": 7.51, "gamma": 114.2}}}, "ground_state": {"method": "r²SCAN", "program": "dft", "energy_above_hull_meV_per_atom": 78, "magnetic_order": "ferromagnetic"}, "run_times": {"this_property": ["The learned potential PET-OMat, first guess at the structure, which DFT may not use (19 atoms): 8 s on 4 vCPUs (AMD EPYC).", "The learned potential PET-OMat, screening and relaxations of candidate slabs, 4 runs: from 54 s (at most 96 atoms, 1 face) to 3.6 min (at most 96 atoms, 10 faces) on 16 vCPUs, summing to 8.8 min.", "r²SCAN relaxation in a fixed cell, 4 runs (spin-polarised, cell with vacuum): from 4.0 min (57 atoms, 25 k-points, 6 steps) to 11 min (76 atoms, 20 k-points, 8 steps) on 16 vCPUs, summing to 30 min.", "r²SCAN single point, 8 runs (spin-polarised): from 1.8 min (19 atoms, 972 k-points) to 7.0 min (76 atoms, 48 k-points, cell with vacuum) on 16 vCPUs, summing to 33 min.", "Together these used 19 vCPU-hours.", "These runs were for 4 cuts of its faces together."]}}